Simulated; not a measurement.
{"step": "CH2CHCC* → CHCHCC* + H*", "face": "Ti₅Si₃(0001)", "about": "Part of a network of reactions for the thermal atomic layer deposition of Ti5Si3 on itself. The slab was cut from the crystal at rev-vdW-DF2's lattice (a = 7.444, c = 5.105 Å), and is 7.7 Å thick, with its lowest 53% of atoms held and Si and Ti outermost. In rev-vdW-DF2 it had the lowest surface energy of 13 endings of 3 low-index faces that aren't polar, each in its smallest cell, at chemical potentials midway between those of the film's equilibria with its two neighbouring solids. It's a magnet in rev-vdW-DF2, with up to 0.3 μB on an atom, and the learned potentials that proposed its structures take no spin. In rev-vdW-DF2's tests of this slab with Cl, CO and an adatom, a finer k-mesh than the energies' moved an energy of adsorption by up to 0.005 eV (0.2%), and more held layers by 0.08 eV (3.8%), where the percentages are of those energies' mean size. The moments lie in the slab's held underside, and the calculated crystal has none. They vary by a few μB a cell with the method and the k-mesh, at little cost in energy. r²SCAN+rVV10 would make the clean slab a stronger magnet, and 10 meV an atom lower than without spin, but that state isn't used.", "method": "Plane-wave PAW DFT in our DFT code. rev-vdW-DF2 made the structures and vibrations, from starts that learned potentials proposed, and r²SCAN+rVV10, optB88-vdW and RPBE are single points on those structures. optB88-vdW is close kin to rev-vdW-DF2, so their agreement shows little, and RPBE has no dispersion, so it binds large fragments too weakly. A star marks what is adsorbed. Each fragment is alone in its cell on a clean face, where a film that grows is crowded and rough. Energies are electronic, with no zero-point energy unless they say so. The slab is Ti54Si36, with its lowest 48 atoms held, in a cell of 1.44 nm² by 25 Å, with a dipole correction. Its k-mesh is 2×2 shifted for structures and 3×3 shifted for energies, which are extrapolated from a Gaussian smearing of 0.2 eV. Each energy had a search for lower electronic states. rev-vdW-DF2's also tested for a magnet, and the other methods have spin only where it found one. Wavenumbers are with the slab held still, so by the reduced mass the stretch of a bond to one of its atoms is too low, by up to about half where that atom is much the lighter. Reactants and products are each at their lowest found, and apart, from runs that aren't among those timed here. Atoms count as bonded within 1.22 times the sum of their covalent radii plus 0.1 Å, and hollows of different stacking aren't told apart.", "search": "The learned potential PET-MAD began 18 scans and 40 guesses with the bonds half made, and refined the lowest, which it also tried at 24 other places. Another learned potential climbed from 32 copies of the lowest tops. DFT tried 3 of the lowest paths, and a lower one may exist. Moves between sites and conformers are taken to be faster than the step. One calculator jumped between all these structures, which is the likely cause of any warning on its trajectory's energy.", "known_errors": ["Against 15 barriers of small molecules on Ru, Rh, Ir and NiAl, derived from measurements (three are those of functionals that match molecular beams, one of them RPBE), the mean absolute error was 0.41 eV (46% of the mean size) in rev-vdW-DF2, 0.50 (55%) in r²SCAN+rVV10, 0.35 (39%) in optB88-vdW and 0.16 (18%) in RPBE. On average rev-vdW-DF2 put the 7 from the gas 0.56 eV (77%) too low, the 5 splittings on the surface 0.29 eV (31%) too low and the 3 recombinations 0.28 eV (22%) too high. In rev-vdW-DF2, 29 differences between them of over 0.2 eV (0.87 on average) were 58% off, and 86% had the right sign. So rev-vdW-DF2 missed our pass mark (0.2 eV and 25%, with differences under 50% off and 85% right in sign). RPBE met it. Trends between faces are barely tested. No measured case had a halogen, a precursor or a large ligand, or was on Mo or a silicide.", "A random 162 steps were searched again on PET-MAD alone, about three times as hard and from another seed. In rev-vdW-DF2 its top was over 0.1 eV lower (about 14% of a typical barrier) in 24, and that much higher in 11. Only 10 of the lower ones were converged saddles that lead to the products, and those were at most 0.5 eV lower.", "As a test of the program alone, VASP made r²SCAN+rVV10 single points on the same structures for 1099 steps of smaller fragments without spin. Its barriers differed from our DFT code's by a mean 0.004 eV (0.6% of their mean size), and by at most 0.03."], "outcome": "The top is a saddle that was converged on DFT's forces, with a negative curvature along its mode. DFT relaxations from its two sides gave the structures before and after it. Those could stop at 0.05 eV/Å, so either may be a shelf and no true minimum.", "top_above_the_reactants_eV": {"rev-vdW-DF2": 1.06, "r²SCAN+rVV10": 1.11, "optB88-vdW": 1.14, "RPBE": 1.17, "range": "0.11 eV, 10% of their mean size (0.08 eV without RPBE)"}, "reaction_energy_eV": {"rev-vdW-DF2": -0.78, "r²SCAN+rVV10": -0.82, "optB88-vdW": -0.74, "RPBE": -0.61, "range": "0.21 eV, 28% of their mean size (0.08 eV without RPBE)", "signs": "agree"}, "rates": {"about": "By transition-state theory, at kT/h over the highest in free energy of the top and the two sides, with no tunnelling, diffusion or count of equivalent paths. Where two fragments meet, a constant is per site, and is to be multiplied by both coverages. The adsorbate's atoms vibrate harmonically on a rigid slab, with imaginary modes and those under 50 cm⁻¹ raised to that, which understates the entropy of what is loosely bound.", "°C": [200, 300, 400], "forward": {"rev-vdW-DF2_zero_point_change_to_the_top_eV": -0.16, "rev-vdW-DF2_prefactor_over_the_top_at_300_°C_per_s": "3.5e+12", "log10_rate_constant_per_s": {"rev-vdW-DF2": [2.9, 4.6, 5.9], "r²SCAN+rVV10": [2.4, 4.2, 5.5], "optB88-vdW": [2.0, 3.9, 5.2], "RPBE": [1.7, 3.6, 5.0], "range": [1.2, 1.0, 0.9], "range_without_RPBE": [0.9, 0.7, 0.7]}}, "backward": {"rev-vdW-DF2_zero_point_change_to_the_top_eV": -0.05, "rev-vdW-DF2_prefactor_over_the_top_at_300_°C_per_s": "1.1e+13", "log10_rate_constant_per_s": {"rev-vdW-DF2": [-6.0, -2.6, -0.3], "r²SCAN+rVV10": [-7.0, -3.5, -1.0], "optB88-vdW": [-6.5, -3.0, -0.6], "RPBE": [-5.5, -2.2, 0.1], "range": [1.5, 1.3, 1.1], "range_without_RPBE": [1.0, 0.9, 0.7]}}}, "in_rev-vdW-DF2": {"apart": {"CH2CHCC*": "C to 1 Si and 2 Ti; C to 3 Ti; C to 1 Ti (×2)", "CHCHCC*": "C to 1 Si and 2 Ti; C to 3 Ti; C to 1 Ti; C to 1 Si and 1 Ti", "H*": "H to 3 Ti"}, "along_the_path": {"before": {"eV_against_the_top_on_the_structures_mesh": -0.61, "parting_C5–H6_Å": 1.1, "bonded": "C to 1 Si and 2 Ti; C to 3 Ti; C to 1 Ti; C to 1 Si and 1 Ti"}, "top": {"eV_against_the_top_on_the_structures_mesh": 0.0, "parting_C5–H6_Å": 1.45, "bonded": "C to 1 Si and 2 Ti; C to 3 Ti; C to 1 Ti; C to 1 Si and 1 Ti; H to 1 Ti"}, "after": {"eV_against_the_top_on_the_structures_mesh": -0.43, "parting_C5–H6_Å": 2.23, "bonded": "C to 1 Si and 2 Ti; C to 3 Ti; C to 1 Ti; C to 1 Si and 1 Ti; H to 1 Si and 2 Ti"}}, "at_the_top": {"bonds_to_the_slab_Å": {"C1–Si(s)": [1.84], "C1–Ti(s)": [2.06, 2.13], "C2–Ti(s)": [2.15, 2.31, 2.49], "C3–Ti(s)": [2.31], "C5–Si(s)": [1.97], "C5–Ti(s)": [2.25], "H6–Ti(s)": [1.85]}, "own_bonds_Å": {"C1–C2": 1.36, "C2–C3": 1.42, "C3–H4": 1.1, "C3–C5": 1.43, "C5–H7": 1.1}, "bader_charge_e": -2.71, "bader_charges_e": {"C1": -1.24, "C2": -0.57, "C3": -0.1, "H4": 0.05, "C5": -0.74, "H6": -0.19, "H7": 0.07}, "work_function_eV": {"clean": 4.54, "with_it": 4.41}, "d_band_centre_of_the_bonded_atoms_when_clean_eV": 0.95, "moment_of_the_cell_μB": {"clean": 2.07, "with_it": 1.27}, "largest_move_of_a_slab_atom_Å": 0.2, "wavenumbers_cm-1": "848i 203 273 297 363 388 449 461 517 670 734 797 903 963 1054 1172 1290 1455 1524 3015 3031", "structure_Å": "C1 0.00 0.00 1.06; C2 1.30 0.39 1.19; C3 2.34 0.84 2.04; H4 2.16 1.52 2.88; C5 3.66 0.45 1.64; H6 4.38 1.41 0.82; H7 4.49 0.52 2.35; Ti(s) 1.18 -1.22 -0.24; Ti(s) -0.39 1.65 -0.11; Si(s) -1.32 -0.79 0.05; Ti(s) 2.79 1.59 -0.10; Si(s) 3.76 -0.85 0.17"}}, "doubts": ["Some of these results are doubtful; see the notes after them."], "notes_on_the_results": {"doubts": ["CH2CHCC* has no spin in r²SCAN+rVV10, which would make the slab a stronger magnet. Its energy includes rev-vdW-DF2's change with spin less the clean slab's, of -0.01 eV.", "CH2CHCC* had the program's warning on its electronic state: unconfirmed state.", "CHCHCC* has no spin in r²SCAN+rVV10, which would make the slab a stronger magnet. Its energy includes rev-vdW-DF2's change with spin less the clean slab's, of -0.02 eV.", "CHCHCC* had the program's warning on its electronic state: unconfirmed state.", "H* has no spin in r²SCAN+rVV10, which would make the slab a stronger magnet. Its energy includes rev-vdW-DF2's change with spin less the clean slab's, of -0.03 eV.", "H* had the program's warning on its electronic state: changed order, unconfirmed state.", "The top has no spin in r²SCAN+rVV10, which would make the slab a stronger magnet. Its energy includes rev-vdW-DF2's change with spin less the clean slab's, of -0.02 eV.", "The top had the program's warning on its electronic state: changed order, unconfirmed state."]}, "run_times": ["a search for a fragment's poses with the learned potential PET-MAD (97 atoms): 731 s on 16 vCPUs (AMD EPYC).", "a search for a step's saddles with the learned potential PET-MAD (97 atoms): 1,214 s on 16 vCPUs (AMD EPYC).", "rev-vdW-DF2 search for a saddle and its ends in our DFT code, with the learned potential PET-MAD choosing the steps (97 atoms): 9,242 s on 16 vCPUs (Intel Xeon).", "rev-vdW-DF2 relaxation of a slab in our DFT code (90 atoms): 360 s on 16 vCPUs (AMD EPYC).", "rev-vdW-DF2 single point on a slab in our DFT code, with a search for lower electronic states, 5 runs (90 to 97 atoms): 38 to 9,352 s each on 16 vCPUs (AMD EPYC, Intel Xeon).", "r²SCAN+rVV10 single point on a slab in our DFT code, with a search for lower electronic states, 2 runs (90 to 97 atoms): 200 to 334 s each on 16 vCPUs (AMD EPYC, Intel Xeon).", "optB88-vdW single point on a slab in our DFT code, with a search for lower electronic states, 2 runs (90 to 97 atoms): 889 to 1,301 s each on 16 vCPUs (AMD EPYC, Intel Xeon).", "RPBE single point on a slab in our DFT code, with a search for lower electronic states, 2 runs (90 to 97 atoms): 1,175 to 1,530 s each on 16 vCPUs (AMD EPYC).", "searches for saddles and their ends with a learned potential, and not DFT (97 atoms): 24 s on one shared H100.", "rev-vdW-DF2 force constants of an adsorbate by finite differences in our DFT code, 2 runs (97 atoms): 721 to 2,508 s each on 16 vCPUs (AMD EPYC, Intel Xeon)."]}